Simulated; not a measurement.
{"formula": "Sr6CaZr(BO3)6", "space_group": "R-3", "property": "band gap under pressure", "method": {"name": "r²SCAN, from cells of slightly less and more volume with the shape and atoms relaxed, at 0 K", "program": "dft", "known_error": "In our tests of r²SCAN on nine mostly stiff crystals without moments, the gap's dE/d ln V was on average 1.0 eV from the measured one and its dE/dP 7 meV per GPa, though a soft crystal's error per GPa can be many times that."}, "notes": ["The remaining notes are on the crystal's structure and ground state.", "The gap in r²SCAN is typically 20 to 30% too narrow, by our tests."], "caution": "Some of these results are doubtful; see the notes after them.", "values": {"gap_slope_with_pressure_meV_per_GPa": null, "gap_slope_with_log_volume_eV": null, "least_direct_gap_slope_with_log_volume_eV": null, "hydrostatic_bulk_modulus_GPa": 65.1}, "structure": {"cell": {"a": 12.298, "c": 9.349}, "sites": [["Sr", "18f", 0.0365, 0.4664, 0.3133], ["Ca", "3a", 0, 0, 0], ["Zr", "3b", 0, 0, 0.5], ["B", "18f", 0.0598, 0.1968, 0.2371], ["O", "18f", 0.006, 0.264, 0.1906], ["O", "18f", 0.0353, 0.8673, 0.1531], ["O", "18f", 0.0449, 0.1601, 0.3819]], "relaxed_in": "r²SCAN", "starting_structure": "a calculated one from the Materials Cloud three-dimensional crystals database, as copied in the data set Massive Atomic Diversity"}, "ground_state": {"method": "r²SCAN", "program": "dft", "energy_above_hull_meV_per_atom": 0, "band_gap_eV": 4.86, "magnetic_order": "none"}, "notes_on_the_results": {"notes": ["With 2% less and more volume (steps of 0.02 in ln V), and the shape and atoms relaxed, the pressure changes by +1.46 and −1.15 GPa, which is a bulk modulus of 65.1 GPa. Each 1% of volume changes a by 0.39% and c by 0.23%.", "The r²SCAN gap changes by +38 meV when squeezed and by −50 meV when stretched. Those make no single slope. The squeezed side alone gives a dE/d ln V of −1.91 eV and the stretched side −2.51, and neither counts as a result.", "The least direct gap changes by +42 meV when squeezed and by −51 meV when stretched. Those make no single slope. The squeezed side alone gives a dE/d ln V of −2.09 eV and the stretched side −2.54, and neither counts as a result."]}, "run_times": {"this_property": ["r²SCAN relaxation in a fixed cell, 5 runs (32 atoms, 100 k-points): from 18 s (4 steps) to 28 s (6 steps) on 16 vCPUs (AMD EPYC), summing to 1.9 min.", "r²SCAN single point with band energies, 3 runs (32 atoms, 3×3×3 k-mesh, bands at 30 k-points): 9 to 18 s each on 16 vCPUs (AMD EPYC), summing to 37 s.", "Together these used 39 vCPU-minutes."]}}